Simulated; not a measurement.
{"formula": "YAgBi2", "space_group": "P4/nmm", "property": "electric field gradients and quadrupole couplings", "method": {"name": "r²SCAN+rVV10", "program": "dft", "known_error": "In our tests on 74 crystals, 83 quadrupole couplings of various elements lay typically 10% from the measured ones, and within 25% four times in five, though small ones can be far off."}, "notes": ["The gradients are for atoms at rest. Vzz is the tensor's principal value of largest size. A coupling is the size of eQVzz/h, for the isotope's tabulated quadrupole moment Q (Stone, IAEA, INDC(NDS)-0833, 2021, and for Bi arXiv:2503.19488). A site's number counts its element's sites in the structure's order. The gradients are calculated with harder PAW data than usual, which can change the gradients at elements other than Bi by about a tenth.", "Spin–orbit coupling is left out, which can move the gradients at and beside Bi. In our tests it moved some heavy elements' by next to nothing, and Bi's in Bi₂Se₃ by over half."], "caution": "Some of these results are doubtful; see the notes after them.", "structure": {"origin_choice": 2, "cell": {"a": 4.46, "c": 10.436}, "sites": [["Y", "2c", 0.25, 0.25, 0.2556], ["Ag", "2a", 0.75, 0.25, 0], ["Bi", "2b", 0.75, 0.25, 0.5], ["Bi", "2c", 0.25, 0.25, 0.8135]], "relaxed_in": "r²SCAN+rVV10", "starting_structure": "a calculated one, made by putting other elements into a structure from the Materials Project or the Crystallography Open Database and relaxing it with the learned potential PET-OMat"}, "values": {"sites": {"Y": {"Vzz_1e21_V_per_m2": 0.75, "asymmetry": 0.0}, "Ag": {"Vzz_1e21_V_per_m2": 0.18, "asymmetry": 0.0}, "Bi1": {"Vzz_1e21_V_per_m2": -67.2, "asymmetry": 0.0, "Vzz_axis": "along c", "isotope": "209Bi", "quadrupole_coupling_size_MHz": 686, "highest_NQR_line_MHz": 114}, "Bi2": {"Vzz_1e21_V_per_m2": 45.3, "asymmetry": 0.0, "Vzz_axis": "along c", "isotope": "209Bi", "quadrupole_coupling_size_MHz": 462, "highest_NQR_line_MHz": 77.0}}}, "ground_state": {"method": "r²SCAN+rVV10", "program": "dft", "energy_above_hull_meV_per_atom": 36, "magnetic_order": "none"}, "notes_on_the_results": {"notes": ["By Löwdin's projections, Bi1's p orbital along the axis of Vzz holds 1.35 electrons, and the two across it 1.00 each on average; Bi2's p orbital along the axis of Vzz holds 1.21 electrons, and the two across it 1.33 each on average. These counts move charge from anions to cations, so they compare only between sites with like neighbours, and to about 0.03 electron. In our tests such counts followed large changes of a gradient, but not always those of about 10%.", "At Y and Ag, a coarser mesh of k-points may change the gradient by up to a quarter, or by 0.04 × 10²¹ V/m² where it is small.", "The remaining notes are on the crystal's structure and ground state.", "Spin–orbit coupling takes the ground state's density of states at the Fermi level from 0.36 to 0.28 per eV per atom."]}, "run_times": {"this_property": ["r²SCAN+rVV10 single point with electric field gradients, 2 runs (8 atoms, 800 eV cutoff): 22 s (864 k-points) and 31 s (1,960 k-points) on 16 vCPUs (AMD EPYC).", "r²SCAN+rVV10 single point (8 atoms, 432 k-points): 31 s on 4 vCPUs (AMD EPYC).", "Together these used 16 vCPU-minutes."]}}